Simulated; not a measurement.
{"formula": "Ag3Mo3O9(AsO4)", "space_group": "P-1", "property": "Bader charges", "method": {"name": "r²SCAN, with Bader's analysis of the density", "program": "our DFT code", "known_error": "In our tests on over 100 crystals, our DFT code's and VASP's mean charges of an element differed by 0.01 e in the median, and by about 0.3 e at most, in perchlorates, where our DFT code's match a calculation with all the electrons."}, "notes": ["Sites are numbered by element in the order of the structure's list, and are given only where an element's atoms differ by 0.05 e or more.", "A Bader charge is not an oxidation state: in a salt it's usually smaller, and in an alloy it also counts how the atoms share the space.", "Our own script averages the atoms' charges, and gives any maximum of the density on a bond between two like atoms of a non-metal or metalloid to those atoms.", "The remaining notes are on the crystal's structure and ground state.", "r²SCAN puts Cu's and Ag's filled d levels too high, so such a compound's gap is typically 0.8 to 1.5 eV too narrow, and can close."], "values": {"mean_charges_e": {"Ag": 0.8, "Mo": 2.79, "As": 2.83, "O": -1.05}, "charges_of_unlike_sites_e": {"O1": -1.21, "O2": -1.18, "O3": -1.25, "O4": -1.07, "O5": -0.9, "O6": -0.86, "O7": -0.89, "O8": -1.21, "O9": -1.06, "O10": -0.99, "O11": -1.15, "O12": -0.91, "O13": -0.91}, "mean_basin_volumes_Å3": {"Ag": 19.1, "Mo": 9.2, "As": 7.6, "O": 13.6}}, "structure": {"cell": {"a": 8.052, "b": 8.166, "c": 9.668, "alpha": 113.57, "beta": 98.67, "gamma": 105.25}, "sites": [["Ag", "2i", 0.0814, 0.3447, 0.0586], ["Ag", "2i", 0.2598, 0.536, 0.5529], ["Ag", "2i", 0.3859, 0.6469, 0.9222], ["Mo", "2i", 0.1164, 0.9492, 0.7386], ["Mo", "2i", 0.3037, 0.0839, 0.2509], ["Mo", "2i", 0.4824, 0.2133, 0.6412], ["As", "2i", 0.0612, 0.7229, 0.3383], ["O", "2i", 0.0232, 0.2653, 0.5106], ["O", "2i", 0.0715, 0.4635, 0.8342], ["O", "2i", 0.0885, 0.9274, 0.3216], ["O", "2i", 0.1109, 0.1782, 0.2399], ["O", "2i", 0.2064, 0.1487, 0.9226], ["O", "2i", 0.2241, 0.7999, 0.7535], ["O", "2i", 0.2433, 0.8824, 0.0739], ["O", "2i", 0.2601, 0.6878, 0.3786], ["O", "2i", 0.2599, 0.0712, 0.6389], ["O", "2i", 0.4051, 0.3139, 0.5244], ["O", "2i", 0.4431, 0.0041, 0.3731], ["O", "2i", 0.4477, 0.6174, 0.1629], ["O", "2i", 0.4582, 0.2594, 0.2309]], "relaxed_in": "r²SCAN", "starting_structure": "a calculated one from the Materials Project"}, "ground_state": {"method": "r²SCAN", "program": "our DFT code", "energy_above_hull_meV_per_atom": 0, "magnetic_order": "none"}, "run_times": {"this_property": ["Our DFT code, r²SCAN single point with Bader charges (40 atoms, 80 k-points): 45 s on 16 vCPUs (AMD EPYC)."]}}